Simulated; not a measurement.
{"material": "I4/mmm MoSi₂(001) on Cmmm Nb₅B₆(010)", "family": "joints between two conductors", "design": {"substrate": "Nb5B6", "film": "MoSi2", "fit": 1}, "method": "One abrupt interface between two stoichiometric slabs in vacuum, at 0 K, with the film strained to the substrate. Indices are on the axes of each space group's standard setting. Each crystal was relaxed beforehand in r²SCAN+rVV10 in VASP. The learned potential PET-MAD ranked its faces and endings, and with D3 chose the arrangement, and but for magnetic metals and some other magnets set the film's thinning and inner displacements and each slab's far face, which DFT holds as they are. r²SCAN+rVV10 in our DFT code (PAW, 480 eV, dipole correction) relaxed up to 6 Å on each side of the interface, and the same atoms of each slab alone, for up to three pairs of endings. The values are those of the pair with the highest work of separation less the cost of its two cuts, which is the potential's less what the bare slabs gain in DFT.", "check_against_measurements": {"summary": "The works were compared with published values for 30 pairs. The 6 pairs of solid elements, whose values rest on estimated surface energies, were 0.27 J/m² off (root mean square), but the 24 of a metal on a carbide, nitride or boride, mostly measured as liquid drops and then raised by 28% (the median by which the solid metals' calculated surface energies exceed their liquids' measured surface tensions), were 1.3 J/m² too high on average, and their differences hardly beat predicting none (1.15 against 1.26 J/m²). The work functions of 41 faces, nearly all of elements, were 0.31 eV off, and 0.11 eV too low on average. Works between other compounds, and the distance, are unchecked. About a fifth of the library was added after this comparison: most of its magnets, ordered alloys and semimetals, every crystal of over 24 atoms, and those with Pr, Nd or a noble gas.", "properties": {"work of separation": {"bar": "missed, with an error in a change of 1.18 J/m², against a bar of 0.45 and 1.44 for predicting no change", "least_change_taken_as_resolved": "1.45 J/m²"}, "contact potential": {"bar": "missed, with an error in a change of 0.41 eV, against a bar of 0.30 and 0.82 for predicting no change", "least_change_taken_as_resolved": "0.45 eV"}}}, "warnings": ["Nothing tests how far the two crystals would react in time, or whether this interface could be grown. Other faces, endings or oxygen contents can give very different values."], "substrate": {"formula": "Nb5B6", "space_group": "Cmmm", "lattice_lengths_A": [3.152, 22.757, 3.299], "face": "(010)", "cells_in_the_ending": 1, "outer_planes_before_relaxing": "Nb, B at 0.7 Å, B at 1.8 Å, Nb at 2.5 Å", "on_the_relaxed_bare_face": "each element's outermost atom lies at a depth of 0.0 Å for Nb and 0.8 Å for B", "bare_work_function_eV": 4.07}, "film": {"formula": "MoSi2", "space_group": "I4/mmm", "lattice_lengths_A": [3.198, 3.198, 7.817], "face": "(001)", "cells_in_the_ending": 1, "outer_planes_before_relaxing": "Si, Mo at 1.3 Å, Si at 2.6 Å", "on_the_relaxed_bare_face": "each element's outermost atom lies at a depth of 0.0 Å for Si and 1.2 Å for Mo", "note": "The lattice lengths are the unstrained crystal's, and the bare levels the strained film's.", "bare_work_function_eV": 4.59}, "fit": "1 cell of MoSi₂(001) on 1 of Nb₅B₆(010), with [010] along [100], in 10.4 Å² and 31 atoms; the film is strained by +3.2% and −1.4% in the plane and +0.1% along its normal", "values": {"work_of_separation_J_per_m2": 4.58, "shortest_distance_across_A": 2.32, "contact_potential_eV": 0.52}, "standard_errors": {"work_of_separation_J_per_m2": 0.07}, "definitions": {"work_of_separation_J_per_m2": "The energy to part the interface into two relaxed slabs, with the film still strained.", "shortest_distance_across_A": "The shortest distance between an atom of the substrate and one of the film.", "contact_potential_eV": "The film's work function less the substrate's, on the bare faces that join.", "standard_errors": "Rough allowances for tied endings, a field in a slab, charge in r²SCAN's bands or a semimetal's gap on the k-mesh. They aren't statistical, and leave out the method's own error."}, "search": ["the learned potential PET-MAD, with D3's dispersion, relaxed 32 placings of 2 pairs of endings, and has a work of separation of 5.07 J/m² for this one", "Nb₅B₆ ends, before relaxing and in one cell of its face, in Nb, B at 0.7 Å, B at 1.8 Å, Nb at 2.5 Å", "MoSi₂ ends, before relaxing and in one cell of its face, in Si, Mo at 1.3 Å, Si at 2.6 Å"], "other_endings": ["in the same DFT with Nb₅B₆ ending in Nb, B at 0.7 Å, B at 1.7 Å, Nb at 2.6 Å, which ranks 0.15 J/m² behind: contact potential +0.51 eV and work of separation 4.43 J/m², with a bare work function of 4.07 eV for Nb₅B₆ and Si–B nearest across (its joined cell's furthest atom, of Si, moved 0.04 Å)", "another pair of endings ties with the first, in this ranking or in the potential's alone, so its values could have come first"], "bonding": "shortest distance across 2.32 Å (Si–B, the film's atom first); contacts within 1.17 times their covalent radii and 0.7 Å of both atoms' shortest: Si–Nb 38.5 per nm² at 2.75 Å, Mo–Nb 9.6 per nm² at 2.87 Å", "structure": {"cell_A": [[3.152, 0.0, 0.0], [0.0, 3.299, 0.0], [0.0, 0.0, 46.08]], "symbols": "Nb B B Nb B B Nb Nb B B Nb Nb B B Nb B B Nb Nb B B Nb Si Mo Si Si Mo Si Si Mo Si", "substrate_atoms": 22, "positions_from_the_learned_potential_A": [[1.57, 3.3, 6.73], [3.15, 1.65, 7.44], [1.57, 1.65, 8.38], [3.15, 3.3, 9.28], [1.57, 1.65, 10.18], [3.15, 1.65, 11.13], [1.58, 0.0, 11.86], [0.0, 1.65, 13.69], [1.58, 0.0, 14.44], [3.15, 0.0, 15.47], [1.58, 1.65, 16.22], [0.0, 0.0, 18.04], [1.58, 1.65, 18.78], [0.0, 1.65, 19.74], [1.58, 0.0, 20.64], [3.15, 1.65, 21.55], [1.58, 1.65, 22.51], [0.0, 3.3, 23.23], [1.58, 1.65, 25.06], [0.0, 3.3, 25.82], [1.58, 3.3, 26.83], [0.0, 1.65, 27.56], [1.58, 3.29, 39.35], [3.15, 1.64, 38.12], [1.57, 3.29, 36.86], [3.15, 1.64, 35.56], [1.57, 3.29, 34.29], [3.15, 1.64, 33.0], [1.57, 3.29, 31.7], [0.0, 1.64, 30.45], [1.58, 3.29, 29.12]], "relaxed_positions_A": [[1.57, 3.3, 6.73], [3.15, 1.65, 7.44], [1.57, 1.65, 8.38], [3.15, 3.3, 9.28], [1.57, 1.65, 10.18], [3.15, 1.65, 11.13], [1.58, 0.0, 11.86], [0.0, 1.65, 13.69], [1.58, 0.0, 14.44], [3.15, 0.0, 15.47], [1.58, 1.65, 16.22], [0.0, 0.0, 18.04], [1.58, 1.65, 18.78], [0.0, 1.65, 19.74], [1.58, 0.0, 20.64], [3.15, 1.65, 21.55], [1.58, 1.65, 22.51], [0.0, 3.3, 23.24], [1.58, 1.65, 25.06], [0.0, 3.3, 25.83], [1.58, 3.3, 26.82], [0.0, 1.65, 27.61], [1.57, 3.29, 39.45], [3.15, 1.64, 38.22], [1.57, 3.29, 36.97], [3.15, 1.64, 35.67], [1.57, 3.29, 34.4], [3.15, 1.64, 33.1], [1.57, 3.29, 31.76], [-0.0, 1.64, 30.48], [1.58, 3.3, 29.14]], "largest_force_eV_per_A": 0.051}, "run_times": ["structure search with the learned potential PET-MAD and D3 (31 atoms): 74 s on 16 vCPUs (AMD EPYC).", "r²SCAN+rVV10 relaxation of a slab in our DFT code, 5 runs (9 to 31 atoms): 42 to 177 s each on 16 vCPUs (AMD EPYC, Intel Xeon).", "r²SCAN+rVV10 single point of a slab in our DFT code, 5 runs (9 to 31 atoms): 11 to 116 s each on 16 vCPUs (Intel Xeon)."]}